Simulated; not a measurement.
{"formula": "C12H10N2O7S2Zn2", "space_group": "P-1", "property": "relaxed structure and formation energy", "method": {"name": "r²SCAN+rVV10", "program": "dft", "known_error": "On molecular and organic crystals with hydrogen in our tests, none with a Hubbard U, it put 14 formation energies 0.1 eV per atom below their measured enthalpies, and made volumes 5% too small, on average. Its competing phases and elements may have used any of our builds. Put on one zero, their energies agreed within 0.13 meV per atom in nine of ten, but about one magnetic run in fifty ended in another state."}, "notes": ["The hull is built from a list of measured and predicted phases of these elements, in the same method. Most of those were relaxed by a learned potential and then loosely by DFT, which in a few left the potential's cell as it was.", "The formation energy leaves out zero-point energy, which matters with so much hydrogen.", "An organic compound can lie far above the hull and still keep, since its bonds change only over high barriers.", "The groups are judged by their atoms' distances, and leave out bonds to metals.", "A label such as N1 counts that element's sites, in the structure's order.", "The formation energy is relative to N₂ molecules, H₂ molecules, hcp Zn, graphite, O₂ molecules and orthorhombic S₈.", "Our list of phases has no other structure of this formula, so none was compared.", "The gap in r²SCAN+rVV10 is typically 20 to 30% too narrow, by our tests."], "structure": {"cell": {"a": 7.886, "b": 9.309, "c": 10.026, "alpha": 82.46, "beta": 82.1, "gamma": 76.29}, "sites": [["N", "2i", 0.1019, 0.0159, 0.2019], ["N", "2i", 0.3464, 0.7691, 0.1546], ["H", "2i", 0.0073, 0.348, 0.9266], ["H", "2i", 0.086, 0.8597, 0.67], ["H", "2i", 0.105, 0.2203, 0.4996], ["H", "2i", 0.157, 0.6447, 0.8389], ["H", "2i", 0.1593, 0.0465, 0.5364], ["H", "2i", 0.2397, 0.2068, 0.766], ["H", "2i", 0.3149, 0.4675, 0.995], ["H", "2i", 0.3611, 0.2695, 0.1883], ["H", "2i", 0.4731, 0.9836, 0.7251], ["H", "2i", 0.4893, 0.564, 0.2221], ["Zn", "2i", 0.1746, 0.8233, 0.3321], ["Zn", "2i", 0.2622, 0.4959, 0.5548], ["C", "2i", 0.0184, 0.8625, 0.7715], ["C", "2i", 0.0318, 0.2548, 0.0038], ["C", "2i", 0.0578, 0.7404, 0.8686], ["C", "2i", 0.1608, 0.1271, 0.9726], ["C", "2i", 0.1908, 0.0097, 0.0766], ["C", "2i", 0.2641, 0.1149, 0.8443], ["C", "2i", 0.3231, 0.8786, 0.0521], ["C", "2i", 0.3922, 0.9914, 0.8218], ["C", "2i", 0.4177, 0.368, 0.9852], ["C", "2i", 0.4247, 0.8701, 0.9248], ["C", "2i", 0.4428, 0.2589, 0.0921], ["C", "2i", 0.4733, 0.649, 0.1369], ["O", "2i", 0.0785, 0.1375, 0.5641], ["O", "2i", 0.0816, 0.4496, 0.6969], ["O", "2i", 0.165, 0.3508, 0.375], ["O", "2i", 0.1747, 0.6037, 0.3865], ["O", "2i", 0.2953, 0.8755, 0.4724], ["O", "2i", 0.3525, 0.6474, 0.6294], ["O", "2i", 0.4497, 0.3188, 0.5748], ["S", "2i", 0.1179, 0.4987, 0.2945], ["S", "2i", 0.4428, 0.763, 0.5435]], "relaxed_in": "r²SCAN+rVV10", "before_relaxation": {"source": "a measured one from the Crystallography Open Database", "space_group": "P-1", "cell": {"a": 8.027, "b": 9.482, "c": 10.286, "alpha": 80.98, "beta": 80.39, "gamma": 75.55}, "sites": [["N", "2i", 0.1085, 0.0131, 0.2009], ["N", "2i", 0.354, 0.769, 0.1557], ["H", "2i", 0.0101, 0.3249, 0.9383], ["H", "2i", 0.0707, 0.8599, 0.6891], ["H", "2i", 0.112, 0.198, 0.505], ["H", "2i", 0.133, 0.6638, 0.8496], ["H", "2i", 0.136, 0.054, 0.544], ["H", "2i", 0.2445, 0.1817, 0.7754], ["H", "2i", 0.3256, 0.4513, 0.9941], ["H", "2i", 0.3735, 0.2736, 0.1729], ["H", "2i", 0.4557, 0.9808, 0.7393], ["H", "2i", 0.4991, 0.5765, 0.2071], ["Zn", "2i", 0.1798, 0.8214, 0.3335], ["Zn", "2i", 0.2568, 0.4931, 0.5509], ["C", "2i", 0.0108, 0.8656, 0.7744], ["C", "2i", 0.0362, 0.2462, 0.0037], ["C", "2i", 0.0492, 0.7472, 0.8706], ["C", "2i", 0.1631, 0.1213, 0.9733], ["C", "2i", 0.1952, 0.0057, 0.0757], ["C", "2i", 0.2659, 0.1064, 0.8445], ["C", "2i", 0.3282, 0.8765, 0.0521], ["C", "2i", 0.3907, 0.9865, 0.8229], ["C", "2i", 0.4141, 0.3674, 0.9852], ["C", "2i", 0.4271, 0.8659, 0.926], ["C", "2i", 0.4412, 0.2616, 0.091], ["C", "2i", 0.4801, 0.6506, 0.1367], ["O", "2i", 0.0756, 0.135, 0.5588], ["O", "2i", 0.0763, 0.4471, 0.6924], ["O", "2i", 0.1672, 0.3596, 0.38], ["O", "2i", 0.1739, 0.606, 0.3833], ["O", "2i", 0.2969, 0.8711, 0.4678], ["O", "2i", 0.338, 0.6454, 0.6232], ["O", "2i", 0.4513, 0.3238, 0.5703], ["S", "2i", 0.1203, 0.5038, 0.2975], ["S", "2i", 0.4339, 0.7567, 0.5418]]}}, "values": {"formation_energy_eV_per_atom": -0.5, "energy_above_hull_meV_per_atom": 222, "cohesive_energy_eV_per_atom": 4.93, "band_gap_eV": 2.36, "gap_is_direct": false, "least_direct_gap_eV": 2.37, "density_g_per_cm3": 2.31, "volume_Å3_per_atom": 10.06, "magnetic_order": "none", "covalent_groups_of_non_metals_per_formula_unit": {"C12H8N2": 1, "H2O": 1, "SO3": 2}, "dimensions_of_bonding": 1, "is_polar": false, "nearest_neighbours_Å": {"H–O": 0.98, "H–C": 1.08, "N–C": 1.32, "C–C": 1.36, "O–S": 1.49, "Zn–O": 1.95}, "neighbours": {"N1 and N2": "2 C at 1.32 to 1.35 Å (119° apart) and 1 Zn at 2.09 to 2.12 Å", "H1, H2, H4, H6, H7, H8, H9 and H10": "1 C at 1.08 to 1.09 Å", "H3": "1 O at 0.98 Å, facing 1 O at 1.72 Å (O–H···O 174°)", "H5": "1 O at 0.98 Å, facing 1 O at 1.83 Å (O–H···O 174°)", "Zn1": "3 O (1 at 1.97, 1 at 2.04 and 1 at 2.09 Å) and 2 N at 2.09 and 2.12 Å [ZnO₃N₂ square pyramid]", "Zn2": "5 O (4 at 1.95 to 1.99 and 1 at 2.68 Å) [1 more O at 3.21 Å]", "C1 and C12": "1 H at 1.08 Å, 1 N at 1.32 Å and 1 C at 1.40 Å (N–C–C 122°)", "C2, C3, C6, C8, C9 and C11": "1 H at 1.08 to 1.09 Å and 2 C at 1.36 to 1.43 Å (C–C–C 119 to 121°)", "C4 and C10": "3 C at 1.40 to 1.43 Å", "C5 and C7": "1 N at 1.35 Å and 2 C at 1.41 to 1.43 Å", "O1": "2 H at 0.98 Å (107° apart) and 1 Zn at 2.09 Å", "O2, O5, O6 and O7": "1 S at 1.53 to 1.55 Å and 1 Zn at 1.95 to 1.99 Å (S–O–Zn 123 to 130°)", "O3": "1 S at 1.49 Å and 1 Zn at 2.68 Å (S–O–Zn 86°)", "O4": "1 S at 1.60 Å and 2 Zn at 1.97 and 2.04 Å", "S1 and S2": "3 O at 1.49 to 1.60 Å"}, "shortest_distances_of_other_pairs_Å": {"Zn–S": 2.98, "Zn–Zn": 3.52}, "lowest_mixture_of_other_formulas": [{"formula": "NH4HCO3", "space_group": "Pccn", "share_of_atoms": 0.571, "formation_energy_eV_per_atom": -0.965, "structure_is_from": "the Materials Project"}, {"formula": "C", "share_of_atoms": 0.271}, {"formula": "ZnS", "space_group": "F-43m", "share_of_atoms": 0.114, "formation_energy_eV_per_atom": -0.973, "structure_is_from": "the Materials Project"}, {"formula": "CO2", "space_group": "Pa-3", "share_of_atoms": 0.043, "formation_energy_eV_per_atom": -1.384, "structure_is_from": "the Materials Project"}], "energy_above_that_mixture_meV_per_atom": 222}, "measured": ["Measured at an unlisted temperature: a = 8.027 Å, b = 9.482 Å, c = 10.286 Å, α = 80.98°, β = 80.39° and γ = 75.55° (Acta Crystallographica C, 2005; COD 2014715). The relaxed volume is 5.0% smaller. In the measured cell, the relaxed fractional coordinates put every atom but H within 0.15 Å of its measured place, and every H within 0.26 Å. A measured place of H is often rough, above all where it was found with X-rays, which hardly see H and put it too near the atom that it is bonded to."], "notes_on_the_results": {"notes": ["DFT reaches this structure both by itself and after a learned potential has taken the relaxation's first steps. No distortion of lower symmetry was looked for, except any that an order of spins or orbitals brings, so the crystal may be unstable against one.", "Its volume ends 5% smaller than in the measured structure from which it began. The calculation leaves out thermal and zero-point expansion.", "Through its 2 N and 3 O, Zn1 shares corners with 1 Zn (Zn–O–Zn 123°) and 2 S. Through its 5 O, Zn2 shares an edge with 1 S, and corners with 1 Zn (Zn–O–Zn 123°) and 3 S. Through its 3 O, S1 shares an edge with 1 Zn, and corners with 2 Zn. Through its 3 O, S2 shares corners with 3 Zn. That count leaves out C.", "The strongest bonds, judged by their lengths, form chains, and the shortest contact between those is H–O at 1.83 Å. Between atoms other than H it is O–O at 2.81 Å.", "No moments survive from a start with parallel spins.", "The band gap is indirect, from the zone-boundary point k = (0, 0.5, 0.5) to the zone-boundary point k = (0.5, 0.5, 0). The least direct gap lies at the zone-boundary point k = (0, 0.5, 0.5). Here k is in the reciprocal axes of the conventional cell."]}, "run_times": {"relaxation_and_ground_state": ["The learned potential PET-MAD, first guess at the structure, which DFT may not use (70 atoms): 45 s on 4 vCPUs (AMD EPYC).", "r²SCAN+rVV10 single point, 2 runs (70 atoms, 12 k-points, spin-polarised): 17 s each on 16 vCPUs (AMD EPYC).", "r²SCAN+rVV10 relaxation, 5 runs (70 atoms): from 16 s (18 k-points, 2 steps) to 44 s (12 k-points, 14 steps) on 16 vCPUs (AMD EPYC), summing to 2.2 min.", "r²SCAN+rVV10 single point with band energies, 2 runs (70 atoms, 18 k-points): 30 s (bands at 59 k-points) and 34 s (bands at 66 k-points) on 16 vCPUs (AMD EPYC).", "Together these used 64 vCPU-minutes."]}}